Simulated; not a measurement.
{"formula": "Ca2AlRhO5", "space_group": "Cmc2_1", "property": "relaxed structure and formation energy", "method": {"name": "r²SCAN", "program": "dft", "known_error": "On oxides and halides in our tests, it missed measured formation enthalpies by 0.07 eV per atom and volumes by 1% on average. Its competing phases and elements may have used any of our builds. Put on one zero, their energies agreed within 0.13 meV per atom in nine of ten, but about one magnetic run in fifty ended in another state."}, "notes": ["A learned potential took the relaxation's first steps, and DFT finished it. No distortion of lower symmetry was looked for, except any that an order of spins or orbitals brings, so the crystal may be unstable against one.", "The hull is built from a list of measured and predicted phases of these elements, in the same method. Most of those were relaxed by a learned potential and then loosely by DFT, which in a few left the potential's cell as it was.", "In our tests the cohesive energies of 22 transition metals missed by 0.4 eV per atom on average, and a compound carries its elements' errors in proportion.", "A label such as Ca1 counts that element's sites, in the structure's order.", "The formation energy is relative to fcc Ca, fcc Al, fcc Rh and O₂ molecules.", "Our list of phases has no other structure of this formula, so none was compared.", "In our tests on compounds of Rh, Ir, Pd, Pt or Au with oxygen or a halogen, the gap in r²SCAN was typically 30 to 50% narrower than HSE06's, which may itself be too wide."], "values": {"formation_energy_eV_per_atom": -2.625, "energy_above_hull_meV_per_atom": 33, "cohesive_energy_eV_per_atom": 5.67, "band_gap_eV": 1.9, "gap_is_direct": false, "least_direct_gap_eV": 2.01, "density_g_per_cm3": 4.7, "volume_Å3_per_atom": 11.38, "magnetic_order": "none", "dimensions_of_bonding": 3, "is_polar": true, "nearest_neighbours_Å": {"Al–O": 1.76, "Rh–O": 2.03, "Ca–O": 2.25}, "neighbours": {"Ca1": "8 O (6 at 2.25 to 2.43 and 2 at 3.00 Å)", "Ca2": "8 O (7 at 2.35 to 2.61 and 1 at 3.01 Å) and 1 Rh at 2.95 Å [1 more O at 3.44 Å]", "Al": "5 O at 1.76 to 2.00 Å [AlO₅ trigonal bipyramid]", "Rh": "6 O at 2.03 to 2.14 Å [RhO₆ octahedron, angles 79 to 101°]", "O1": "2 Al at 1.82 Å (123° apart), 1 Rh at 2.03 Å and 2 Ca at 2.43 and 3.01 Å", "O2": "2 Rh at 2.08 Å and 3 Ca (1 at 2.25 and 2 at 2.40 Å)", "O3": "1 Al at 2.00 Å, 2 Rh at 2.07 Å and 3 Ca (1 at 2.35 and 2 at 3.00 Å)", "O4": "1 Al at 1.92 Å, 1 Rh at 2.14 Å and 4 Ca (2 at 2.38 and 2 at 2.61 Å)", "O5": "1 Al at 1.76 Å and 4 Ca (2 at 2.33 and 2 at 2.41 Å)"}, "shortest_distances_of_other_pairs_Å": {"Al–Rh": 2.95, "Ca–Al": 3.13, "Ca–Ca": 3.2, "Al–Al": 3.2, "Rh–Rh": 3.2}, "lowest_mixture_of_other_formulas": [{"formula": "Ca2Al2O5", "space_group": "Ima2", "share_of_atoms": 0.5, "formation_energy_eV_per_atom": -3.308, "structure_is_from": "the Materials Project"}, {"formula": "CaRh2O4", "space_group": "Pnma", "share_of_atoms": 0.389, "formation_energy_eV_per_atom": -1.662, "structure_is_from": "the Materials Project"}, {"formula": "CaO", "space_group": "Fm-3m", "share_of_atoms": 0.111, "formation_energy_eV_per_atom": -3.219, "structure_is_from": "the Materials Project"}], "energy_above_that_mixture_meV_per_atom": 33}, "structure": {"cell": {"a": 3.201, "b": 12.64, "c": 10.121}, "sites": [["Ca", "4a", 0, 0.0968, 0], ["Ca", "4a", 0, 0.1476, 0.3717], ["Al", "4a", 0, 0.47, 0.2252], ["Rh", "4a", 0, 0.2164, 0.6502], ["O", "4a", 0, 0.0559, 0.6457], ["O", "4a", 0, 0.2743, 0.0187], ["O", "4a", 0, 0.3163, 0.2735], ["O", "4a", 0, 0.3845, 0.6722], ["O", "4a", 0, 0.4938, 0.8929]], "relaxed_in": "r²SCAN", "before_relaxation": {"source": "a calculated one from the Alexandria database", "space_group": "Cmc2_1", "cell": {"a": 3.243, "b": 12.734, "c": 10.337}, "sites": [["Ca", "4a", 0, 0.0944, 0], ["Ca", "4a", 0, 0.1477, 0.3651], ["Al", "4a", 0, 0.4672, 0.2218], ["Rh", "4a", 0, 0.218, 0.6419], ["O", "4a", 0, 0.0567, 0.642], ["O", "4a", 0, 0.2727, 0.0103], ["O", "4a", 0, 0.3137, 0.2635], ["O", "4a", 0, 0.3868, 0.6678], ["O", "4a", 0, 0.4959, 0.8874]]}}, "notes_on_the_results": {"notes": ["Through its 8 O, Ca1 shares faces with 3 Ca, edges with 3 Ca, 4 Al and 3 Rh, and corners with 4 Ca and 3 Rh. Through its 8 O, Ca2 shares faces with 3 Ca and 1 Rh, edges with 3 Ca, 2 Al and 2 Rh, and corners with 4 Ca, 3 Al and 2 Rh. Through its 5 O, Al shares edges with 6 Ca and 2 Rh, and corners with 3 Ca, 2 Al (Al–O–Al 123°) and 1 Rh. Through its 6 O, Rh shares a face with 1 Ca, edges with 5 Ca, 2 Al and 2 Rh, and corners with 5 Ca and 1 Al.", "No moments survive from a start with parallel spins.", "The band gap is indirect, from Γ to a point near k = (0.33, 1, 0). The least direct gap lies at a point near k = (0.33, 0, 0). Here k is in the reciprocal axes of the conventional cell."]}, "run_times": {"relaxation_and_ground_state": ["The learned potential PET-MAD, first guess at the structure, which DFT may not use (18 atoms): 17 s on 4 vCPUs (AMD EPYC).", "r²SCAN single point, 2 runs (18 atoms): 24 s (81 k-points, spin-polarised) and 33 s (180 k-points) on 4 vCPUs (AMD EPYC).", "r²SCAN relaxation (18 atoms, 81 k-points, 6 steps): 13 s on 16 vCPUs (AMD EPYC).", "r²SCAN single point with band energies (18 atoms, 81 k-points, bands at 85 k-points): 17 s on 16 vCPUs (AMD EPYC).", "r²SCAN single point with band energies (18 atoms, 81 k-points, bands at 18 k-points): 21 s on 4 vCPUs (AMD EPYC).", "Together these used 14 vCPU-minutes."]}}